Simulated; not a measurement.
{"series": "the step X–F + H₂O → X–OH + HF (X is the site's own atom), at the dangling bonds in a stack of HfO₂ on Si(001)", "what_changes": "the site", "about": "These values are gathered from the members' own records, and the series may have further members that aren't given here. A pair of members is compared in the methods that have both. The methods disagree on it if two put it in opposite orders, each by more than any stated margin, and it's otherwise too close to tell if one is within that margin. Signs are counted likewise. A percentage is null where the mean size is within the margin. Agreement between methods doesn't show that they're right.", "quantities": [{"quantity": "the barrier from the start, in eV", "methods_and_checks": ["Plane-wave PAW DFT, with waves that fade out about a cutoff of 510 eV and end at 561, the one k-point (¼, ¼, ¼) and 0.01 eV of Gaussian smearing. A learned potential proposed each route, and r²SCAN and HSE06 each relaxed its ends and its elastic band, unless a member's note says otherwise. The other hybrids are single points on HSE06's path, and the other functionals on r²SCAN's. Each member has its own lowest route, so the partner atoms can differ, as well as what the series changes. A route has a start and an end. Each is this route's own local minimum, with the reactants or the products side by side, and their lowest form can lie well under it. A site alone was relaxed once from the clean stack's structure, with no search for lower forms. Against 10 measured activation energies of H₂'s reaction with dangling bonds and of the H's loss, with zero-point terms, HSE06 was 0.35 eV off on average (16% of their size). That missed our marks, but beat predicting no change between like cases. The others' mean misses were: HISS 0.36 eV (17%), r²SCAN 0.39 eV (18%). At the Si and Ge of a channel, its barriers counted from H₂ in the gas were on average 0.33 eV too low (21%), and its energies to free an H atom 0.48 eV too high (18%). Some of the measured barriers count from H₂ dissolved in the oxide, which could move that first error by 0.1 eV (6%) either way. Those are all in Si, SiGe, SiC or SiO₂, and no other material's, passivant's or step's energy was checked."], "members": [{"member": "a dangling bond on Si, backed by three Si, at H111, 0.6 Å into the Si from interface 1, the upper (001) face of Si under HfO₂", "note": "In HSE06 and r²SCAN the step between the relaxed ends differs from its name, as O157–H241 also forms. In HSE06 and r²SCAN the program warned that an end may lie above its minimum, which would make the barrier from it too low. In HSE06 the path passes a well of at least 0.23 eV, so it is more than one step, and only one of its tops was climbed. In HSE06 the path dips at least 0.23 eV under its end on that side of the top, so the barrier from that dip is higher. In r²SCAN the path dips at least 0.16 eV under its end on that side of the top, so the barrier from that dip is higher.", "HSE06": 0.89, "HISS": 1.0, "r²SCAN": 0.92, "r²SCAN+rVV10": 0.93, "RPBE": 0.7}, {"member": "a dangling bond on Si, backed by three Si, at H124, 0.7 Å into the Si from interface 2, the lower (001) face of Si under HfO₂", "note": "In HSE06 and r²SCAN the program warned that an end may lie above its minimum, which would make the barrier from it too low. In HSE06 the path passes a well of at least 0.63 eV, so it is more than one step, and only one of its tops was climbed. In HSE06 the path dips at least 0.43 eV under its start on that side of the top, so the barrier from that dip is higher. In HSE06 the path dips at least 0.63 eV under its end on that side of the top, so the barrier from that dip is higher. In r²SCAN the path passes a well of at least 0.65 eV, so it is more than one step, and only one of its tops was climbed. In r²SCAN the path dips at least 0.33 eV under its start on that side of the top, so the barrier from that dip is higher. In r²SCAN the path dips at least 0.65 eV under its end on that side of the top, so the barrier from that dip is higher.", "HSE06": 0.73, "HISS": 0.78, "r²SCAN": 0.81, "r²SCAN+rVV10": 0.84, "RPBE": 0.79}, {"member": "a dangling bond on Si, backed by two Si and one O, at H113, 0.4 Å into the Si from interface 1, the upper (001) face of Si under HfO₂", "note": "In HSE06 and r²SCAN the program warned that an end may lie above its minimum, which would make the barrier from it too low. In HSE06 the path from the end has to climb at least 0.51 eV out of a well past the top, which is more than its barrier. So no rate is given that way. In HSE06 the path passes a well of at least 0.51 eV, so it is more than one step, and only one of its tops was climbed. In r²SCAN the path passes a well of at least 0.20 eV, so it is more than one step, and only one of its tops was climbed.", "HSE06": 0.74, "HISS": 0.83, "r²SCAN": 0.73, "r²SCAN+rVV10": 0.69, "RPBE": 0.57}], "agreement": {"margin": 0.05, "all methods": {"on_each_member's_sign": {"agree": 3, "disagree": 0}, "on_each_pair's_order": {"agree": 1, "disagree": 1, "too_close_to_tell": 1}}, "HISS against HSE06": {"on_each_member's_sign": {"agree": 3, "disagree": 0}, "on_each_pair's_order": {"agree": 2, "disagree": 0, "too_close_to_tell": 1}, "mean_difference": 0.0833, "mean_absolute_difference_as_percent_of_the_mean_size": 10.6, "mean_absolute_difference_in_changes_between_members_as_percent_of_their_mean_size": 37.5}, "r²SCAN against HSE06": {"on_each_member's_sign": {"agree": 3, "disagree": 0}, "on_each_pair's_order": {"agree": 2, "disagree": 0, "too_close_to_tell": 1}, "mean_difference": 0.0333, "mean_absolute_difference_as_percent_of_the_mean_size": 5.1, "mean_absolute_difference_in_changes_between_members_as_percent_of_their_mean_size": 56.3}, "r²SCAN+rVV10 against HSE06": {"on_each_member's_sign": {"agree": 3, "disagree": 0}, "on_each_pair's_order": {"agree": 2, "disagree": 0, "too_close_to_tell": 1}, "mean_difference": 0.0333, "mean_absolute_difference_as_percent_of_the_mean_size": 8.5, "mean_absolute_difference_in_changes_between_members_as_percent_of_their_mean_size": 100.0}, "RPBE against HSE06": {"on_each_member's_sign": {"agree": 3, "disagree": 0}, "on_each_pair's_order": {"agree": 1, "disagree": 1, "too_close_to_tell": 1}, "mean_difference": -0.1, "mean_absolute_difference_as_percent_of_the_mean_size": 17.8, "mean_absolute_difference_in_changes_between_members_as_percent_of_their_mean_size": 156.3}}}, {"quantity": "the reverse barrier, in eV", "methods_and_checks": ["Plane-wave PAW DFT, with waves that fade out about a cutoff of 510 eV and end at 561, the one k-point (¼, ¼, ¼) and 0.01 eV of Gaussian smearing. A learned potential proposed each route, and r²SCAN and HSE06 each relaxed its ends and its elastic band, unless a member's note says otherwise. The other hybrids are single points on HSE06's path, and the other functionals on r²SCAN's. Each member has its own lowest route, so the partner atoms can differ, as well as what the series changes. A route has a start and an end. Each is this route's own local minimum, with the reactants or the products side by side, and their lowest form can lie well under it. A site alone was relaxed once from the clean stack's structure, with no search for lower forms. Against 10 measured activation energies of H₂'s reaction with dangling bonds and of the H's loss, with zero-point terms, HSE06 was 0.35 eV off on average (16% of their size). That missed our marks, but beat predicting no change between like cases. The others' mean misses were: HISS 0.36 eV (17%), r²SCAN 0.39 eV (18%). At the Si and Ge of a channel, its barriers counted from H₂ in the gas were on average 0.33 eV too low (21%), and its energies to free an H atom 0.48 eV too high (18%). Some of the measured barriers count from H₂ dissolved in the oxide, which could move that first error by 0.1 eV (6%) either way. Those are all in Si, SiGe, SiC or SiO₂, and no other material's, passivant's or step's energy was checked."], "members": [{"member": "a dangling bond on Si, backed by three Si, at H111, 0.6 Å into the Si from interface 1, the upper (001) face of Si under HfO₂", "note": "In HSE06 and r²SCAN the step between the relaxed ends differs from its name, as O157–H241 also forms. In HSE06 and r²SCAN the program warned that an end may lie above its minimum, which would make the barrier from it too low. In HSE06 the path passes a well of at least 0.23 eV, so it is more than one step, and only one of its tops was climbed. In HSE06 the path dips at least 0.23 eV under its end on that side of the top, so the barrier from that dip is higher. In r²SCAN the path dips at least 0.16 eV under its end on that side of the top, so the barrier from that dip is higher.", "HSE06": 0.42, "HISS": 0.47, "r²SCAN": 0.44, "r²SCAN+rVV10": 0.45, "RPBE": 0.35}, {"member": "a dangling bond on Si, backed by three Si, at H124, 0.7 Å into the Si from interface 2, the lower (001) face of Si under HfO₂", "note": "In HSE06 and r²SCAN the program warned that an end may lie above its minimum, which would make the barrier from it too low. In HSE06 the path passes a well of at least 0.63 eV, so it is more than one step, and only one of its tops was climbed. In HSE06 the path dips at least 0.43 eV under its start on that side of the top, so the barrier from that dip is higher. In HSE06 the path dips at least 0.63 eV under its end on that side of the top, so the barrier from that dip is higher. In r²SCAN the path passes a well of at least 0.65 eV, so it is more than one step, and only one of its tops was climbed. In r²SCAN the path dips at least 0.33 eV under its start on that side of the top, so the barrier from that dip is higher. In r²SCAN the path dips at least 0.65 eV under its end on that side of the top, so the barrier from that dip is higher.", "HSE06": 0.47, "HISS": 0.48, "r²SCAN": 0.51, "r²SCAN+rVV10": 0.54, "RPBE": 0.55}, {"member": "a dangling bond on Si, backed by two Si and one O, at H113, 0.4 Å into the Si from interface 1, the upper (001) face of Si under HfO₂", "note": "In HSE06 and r²SCAN the program warned that an end may lie above its minimum, which would make the barrier from it too low. In HSE06 the path from the end has to climb at least 0.51 eV out of a well past the top, which is more than its barrier. So no rate is given that way. In HSE06 the path passes a well of at least 0.51 eV, so it is more than one step, and only one of its tops was climbed. In r²SCAN the path passes a well of at least 0.20 eV, so it is more than one step, and only one of its tops was climbed.", "HSE06": 0.06, "HISS": 0.05, "r²SCAN": 0.05, "r²SCAN+rVV10": 0.05, "RPBE": 0.06}], "agreement": {"margin": 0.05, "all methods": {"on_each_member's_sign": {"agree": 2, "disagree": 0, "too_close_to_tell": 1}, "on_each_pair's_order": {"agree": 2, "disagree": 0, "too_close_to_tell": 1}}, "HISS against HSE06": {"on_each_member's_sign": {"agree": 2, "disagree": 0, "too_close_to_tell": 1}, "on_each_pair's_order": {"agree": 2, "disagree": 0, "too_close_to_tell": 1}, "mean_difference": 0.0167, "mean_absolute_difference_as_percent_of_the_mean_size": 7.4, "mean_absolute_difference_in_changes_between_members_as_percent_of_their_mean_size": 14.6}, "r²SCAN against HSE06": {"on_each_member's_sign": {"agree": 2, "disagree": 0, "too_close_to_tell": 1}, "on_each_pair's_order": {"agree": 2, "disagree": 0, "too_close_to_tell": 1}, "mean_difference": 0.0167, "mean_absolute_difference_as_percent_of_the_mean_size": 7.4, "mean_absolute_difference_in_changes_between_members_as_percent_of_their_mean_size": 12.2}, "r²SCAN+rVV10 against HSE06": {"on_each_member's_sign": {"agree": 2, "disagree": 0, "too_close_to_tell": 1}, "on_each_pair's_order": {"agree": 2, "disagree": 0, "too_close_to_tell": 1}, "mean_difference": 0.03, "mean_absolute_difference_as_percent_of_the_mean_size": 11.6, "mean_absolute_difference_in_changes_between_members_as_percent_of_their_mean_size": 19.5}, "RPBE against HSE06": {"on_each_member's_sign": {"agree": 3, "disagree": 0}, "on_each_pair's_order": {"agree": 2, "disagree": 0, "too_close_to_tell": 1}, "mean_difference": 0.00333, "mean_absolute_difference_as_percent_of_the_mean_size": 15.8, "mean_absolute_difference_in_changes_between_members_as_percent_of_their_mean_size": 36.6}}}, {"quantity": "the reaction energy, in eV", "methods_and_checks": ["Plane-wave PAW DFT, with waves that fade out about a cutoff of 510 eV and end at 561, the one k-point (¼, ¼, ¼) and 0.01 eV of Gaussian smearing. A learned potential proposed each route, and r²SCAN and HSE06 each relaxed its ends and its elastic band, unless a member's note says otherwise. The other hybrids are single points on HSE06's path, and the other functionals on r²SCAN's. Each member has its own lowest route, so the partner atoms can differ, as well as what the series changes. A route has a start and an end. Each is this route's own local minimum, with the reactants or the products side by side, and their lowest form can lie well under it. A site alone was relaxed once from the clean stack's structure, with no search for lower forms. Against 10 measured activation energies of H₂'s reaction with dangling bonds and of the H's loss, with zero-point terms, HSE06 was 0.35 eV off on average (16% of their size). That missed our marks, but beat predicting no change between like cases. The others' mean misses were: HISS 0.36 eV (17%), r²SCAN 0.39 eV (18%). At the Si and Ge of a channel, its barriers counted from H₂ in the gas were on average 0.33 eV too low (21%), and its energies to free an H atom 0.48 eV too high (18%). Some of the measured barriers count from H₂ dissolved in the oxide, which could move that first error by 0.1 eV (6%) either way. Those are all in Si, SiGe, SiC or SiO₂, and no other material's, passivant's or step's energy was checked."], "members": [{"member": "a dangling bond on Si, backed by three Si, at H111, 0.6 Å into the Si from interface 1, the upper (001) face of Si under HfO₂", "note": "In HSE06 and r²SCAN the step between the relaxed ends differs from its name, as O157–H241 also forms. In HSE06 and r²SCAN the program warned that an end may lie above its minimum, which would make the barrier from it too low. In HSE06 the path passes a well of at least 0.23 eV, so it is more than one step, and only one of its tops was climbed. In HSE06 the path dips at least 0.23 eV under its end on that side of the top, so the barrier from that dip is higher. In r²SCAN the path dips at least 0.16 eV under its end on that side of the top, so the barrier from that dip is higher.", "HSE06": 0.47, "HISS": 0.53, "r²SCAN": 0.48, "r²SCAN+rVV10": 0.49, "RPBE": 0.35}, {"member": "a dangling bond on Si, backed by three Si, at H124, 0.7 Å into the Si from interface 2, the lower (001) face of Si under HfO₂", "note": "In HSE06 and r²SCAN the program warned that an end may lie above its minimum, which would make the barrier from it too low. In HSE06 the path passes a well of at least 0.63 eV, so it is more than one step, and only one of its tops was climbed. In HSE06 the path dips at least 0.43 eV under its start on that side of the top, so the barrier from that dip is higher. In HSE06 the path dips at least 0.63 eV under its end on that side of the top, so the barrier from that dip is higher. In r²SCAN the path passes a well of at least 0.65 eV, so it is more than one step, and only one of its tops was climbed. In r²SCAN the path dips at least 0.33 eV under its start on that side of the top, so the barrier from that dip is higher. In r²SCAN the path dips at least 0.65 eV under its end on that side of the top, so the barrier from that dip is higher.", "HSE06": 0.26, "HISS": 0.3, "r²SCAN": 0.3, "r²SCAN+rVV10": 0.3, "RPBE": 0.24}, {"member": "a dangling bond on Si, backed by two Si and one O, at H113, 0.4 Å into the Si from interface 1, the upper (001) face of Si under HfO₂", "note": "In HSE06 and r²SCAN the program warned that an end may lie above its minimum, which would make the barrier from it too low. In HSE06 the path from the end has to climb at least 0.51 eV out of a well past the top, which is more than its barrier. So no rate is given that way. In HSE06 the path passes a well of at least 0.51 eV, so it is more than one step, and only one of its tops was climbed. In r²SCAN the path passes a well of at least 0.20 eV, so it is more than one step, and only one of its tops was climbed.", "HSE06": 0.68, "HISS": 0.78, "r²SCAN": 0.67, "r²SCAN+rVV10": 0.64, "RPBE": 0.5}], "agreement": {"margin": 0.05, "all methods": {"on_each_member's_sign": {"agree": 3, "disagree": 0}, "on_each_pair's_order": {"agree": 3, "disagree": 0}}, "HISS against HSE06": {"on_each_member's_sign": {"agree": 3, "disagree": 0}, "on_each_pair's_order": {"agree": 3, "disagree": 0}, "mean_difference": 0.0667, "mean_absolute_difference_as_percent_of_the_mean_size": 14.2, "mean_absolute_difference_in_changes_between_members_as_percent_of_their_mean_size": 14.3}, "r²SCAN against HSE06": {"on_each_member's_sign": {"agree": 3, "disagree": 0}, "on_each_pair's_order": {"agree": 3, "disagree": 0}, "mean_difference": 0.0133, "mean_absolute_difference_as_percent_of_the_mean_size": 4.3, "mean_absolute_difference_in_changes_between_members_as_percent_of_their_mean_size": 11.9}, "r²SCAN+rVV10 against HSE06": {"on_each_member's_sign": {"agree": 3, "disagree": 0}, "on_each_pair's_order": {"agree": 3, "disagree": 0}, "mean_difference": 0.00667, "mean_absolute_difference_as_percent_of_the_mean_size": 7.1, "mean_absolute_difference_in_changes_between_members_as_percent_of_their_mean_size": 19.0}, "RPBE against HSE06": {"on_each_member's_sign": {"agree": 3, "disagree": 0}, "on_each_pair's_order": {"agree": 3, "disagree": 0}, "mean_difference": -0.107, "mean_absolute_difference_as_percent_of_the_mean_size": 22.7, "mean_absolute_difference_in_changes_between_members_as_percent_of_their_mean_size": 38.1}}}, {"quantity": "the top's height over the separated reactants, with the site neutral, any molecule in the gas and any carrier at the band edge of Si, in eV", "methods_and_checks": ["Plane-wave PAW DFT, with waves that fade out about a cutoff of 510 eV and end at 561, the one k-point (¼, ¼, ¼) and 0.01 eV of Gaussian smearing. A learned potential proposed each route, and r²SCAN and HSE06 each relaxed its ends and its elastic band, unless a member's note says otherwise. The other hybrids are single points on HSE06's path, and the other functionals on r²SCAN's. Each member has its own lowest route, so the partner atoms can differ, as well as what the series changes. A route has a start and an end. Each is this route's own local minimum, with the reactants or the products side by side, and their lowest form can lie well under it. A site alone was relaxed once from the clean stack's structure, with no search for lower forms. Against 10 measured activation energies of H₂'s reaction with dangling bonds and of the H's loss, with zero-point terms, HSE06 was 0.35 eV off on average (16% of their size). That missed our marks, but beat predicting no change between like cases. The others' mean misses were: HISS 0.36 eV (17%), r²SCAN 0.39 eV (18%). At the Si and Ge of a channel, its barriers counted from H₂ in the gas were on average 0.33 eV too low (21%), and its energies to free an H atom 0.48 eV too high (18%). Some of the measured barriers count from H₂ dissolved in the oxide, which could move that first error by 0.1 eV (6%) either way. Those are all in Si, SiGe, SiC or SiO₂, and no other material's, passivant's or step's energy was checked."], "members": [{"member": "a dangling bond on Si, backed by three Si, at H111, 0.6 Å into the Si from interface 1, the upper (001) face of Si under HfO₂", "note": "In HSE06 and r²SCAN the step between the relaxed ends differs from its name, as O157–H241 also forms. In HSE06 and r²SCAN the program warned that an end may lie above its minimum, which would make the barrier from it too low. In HSE06 the path passes a well of at least 0.23 eV, so it is more than one step, and only one of its tops was climbed. In HSE06 the path dips at least 0.23 eV under its end on that side of the top, so the barrier from that dip is higher. In r²SCAN the path dips at least 0.16 eV under its end on that side of the top, so the barrier from that dip is higher.", "HSE06": 0.94, "HISS": 0.92, "r²SCAN": 0.71, "r²SCAN+rVV10": 0.46, "RPBE": 1.45}, {"member": "a dangling bond on Si, backed by three Si, at H124, 0.7 Å into the Si from interface 2, the lower (001) face of Si under HfO₂", "note": "In HSE06 and r²SCAN the program warned that an end may lie above its minimum, which would make the barrier from it too low. In HSE06 the path passes a well of at least 0.63 eV, so it is more than one step, and only one of its tops was climbed. In HSE06 the path dips at least 0.43 eV under its start on that side of the top, so the barrier from that dip is higher. In HSE06 the path dips at least 0.63 eV under its end on that side of the top, so the barrier from that dip is higher. In r²SCAN the path passes a well of at least 0.65 eV, so it is more than one step, and only one of its tops was climbed. In r²SCAN the path dips at least 0.33 eV under its start on that side of the top, so the barrier from that dip is higher. In r²SCAN the path dips at least 0.65 eV under its end on that side of the top, so the barrier from that dip is higher.", "HSE06": 0.24, "HISS": 0.18, "r²SCAN": 0.04, "r²SCAN+rVV10": -0.19, "RPBE": 0.88}, {"member": "a dangling bond on Si, backed by two Si and one O, at H113, 0.4 Å into the Si from interface 1, the upper (001) face of Si under HfO₂", "note": "In HSE06 and r²SCAN the program warned that an end may lie above its minimum, which would make the barrier from it too low. In HSE06 the path from the end has to climb at least 0.51 eV out of a well past the top, which is more than its barrier. So no rate is given that way. In HSE06 the path passes a well of at least 0.51 eV, so it is more than one step, and only one of its tops was climbed. In r²SCAN the path passes a well of at least 0.20 eV, so it is more than one step, and only one of its tops was climbed.", "HSE06": 0.87, "HISS": 0.82, "r²SCAN": 0.65, "r²SCAN+rVV10": 0.4, "RPBE": 1.46}], "agreement": {"margin": 0.05, "all methods": {"on_each_member's_sign": {"agree": 2, "disagree": 1}, "on_each_pair's_order": {"agree": 2, "disagree": 0, "too_close_to_tell": 1}}, "HISS against HSE06": {"on_each_member's_sign": {"agree": 3, "disagree": 0}, "on_each_pair's_order": {"agree": 3, "disagree": 0}, "mean_difference": -0.0433, "mean_absolute_difference_as_percent_of_the_mean_size": 6.3, "mean_absolute_difference_in_changes_between_members_as_percent_of_their_mean_size": 5.7}, "r²SCAN against HSE06": {"on_each_member's_sign": {"agree": 2, "disagree": 0, "too_close_to_tell": 1}, "on_each_pair's_order": {"agree": 3, "disagree": 0}, "mean_difference": -0.217, "mean_absolute_difference_as_percent_of_the_mean_size": 31.7, "mean_absolute_difference_in_changes_between_members_as_percent_of_their_mean_size": 4.3}, "r²SCAN+rVV10 against HSE06": {"on_each_member's_sign": {"agree": 2, "disagree": 1}, "on_each_pair's_order": {"agree": 3, "disagree": 0}, "mean_difference": -0.46, "mean_absolute_difference_as_percent_of_the_mean_size": 67.3, "mean_absolute_difference_in_changes_between_members_as_percent_of_their_mean_size": 7.1}, "RPBE against HSE06": {"on_each_member's_sign": {"agree": 3, "disagree": 0}, "on_each_pair's_order": {"agree": 2, "disagree": 0, "too_close_to_tell": 1}, "mean_difference": 0.58, "mean_absolute_difference_as_percent_of_the_mean_size": 84.9, "mean_absolute_difference_in_changes_between_members_as_percent_of_their_mean_size": 18.6}}}]}